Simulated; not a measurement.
{"formula": "Cs2AgICl6", "space_group": "I4/mmm", "property": "refractive index and optical absorption", "method": {"name": "r²SCAN with spin–orbit coupling, by independent particles, with the shift that would give HSE06's gap without the coupling, and without excitons, local fields or phonons", "program": "dft"}, "notes": ["Optical spectrum by independent particles, in the DFT code with r²SCAN and spin–orbit coupling, on the structure that r²SCAN+rVV10 relaxed, without excitons, local fields or phonons. Each transition is smeared by 0.1 eV, which limits how well an onset is placed.", "The remaining notes are on the crystal's structure and ground state.", "The ground state's two gaps alone don't show whether spin–orbit coupling has inverted the bands.", "r²SCAN+rVV10 puts Cu's and Ag's filled d levels too high, so such a compound's gap is typically 1 to 2 eV too narrow, and can close.", "With spin–orbit coupling a gap in r²SCAN+rVV10 is usually too narrow, unless the bands are inverted, so it needn't be nearer the real one than the gap without."], "caution": "Some of these results are doubtful; see the notes after them.", "values": {"refractive_index_at_589_nm": null, "onset_of_direct_absorption_at_1_per_μm_eV": null}, "structure": {"cell": {"a": 7.782, "c": 10.76}, "sites": [["Cs", "4d", 0, 0.5, 0.25], ["Ag", "2a", 0, 0, 0], ["I", "2b", 0, 0, 0.5], ["Cl", "4e", 0, 0, 0.2659], ["Cl", "8h", 0.2154, 0.2154, 0]], "relaxed_in": "r²SCAN+rVV10", "starting_structure": "a calculated one from the Alexandria database"}, "ground_state": {"method": "r²SCAN+rVV10", "program": "dft", "energy_above_hull_meV_per_atom": 59, "magnetic_order": "none"}, "notes_on_the_results": {"notes": ["Since the unshifted direct gap with the coupling is so narrow, none of the figures in these notes is given as a value.", "Every transition is moved up by 0.30 eV, which without the coupling would make the least direct gap 0.60 eV, as in HSE06. The coupling narrows r²SCAN's least direct gap by 0.17 eV, to 0.13 eV, which the shift makes 0.43 eV. It narrows r²SCAN's band gap by 0.12 eV, and the same change turns the 0.50 eV in HSE06 into 0.38 eV.", "Averaged over polarisations, absorption reaches 1 per μm (10⁴ cm⁻¹) at 0.43 eV, which is 0.05 eV above the band gap of 0.38 eV, and 10 per μm at 0.52 eV. At 589 nm (2.10 eV) it is 17 per μm.", "Some polarisation reaches 1 per μm at 0.43 eV, and at 2.39 eV all of them do, a spread of 1.96 eV. By axis, it is first reached at 0.43 eV across c and 2.39 eV along c.", "Up to 7 eV, the mean ε₂, smoothed by 0.1 eV, has 5 peaks, of which the lowest in energy and the most prominent are 19 at 0.6 eV, 19 at 1.2 eV, 2.0 at 3.0 eV and 4.6 at 3.9 eV.", "With the ions held, the mean permittivity is 19.77 in the static limit, for a long-wave index of 4.45 and a birefringence of 3.004. At 589 nm the mean refractive index is 0.21 (0.11 across c and 2.45 along c), with a birefringence of 2.336. That photon's energy lies above the direct gap, so the index there is the real part of a complex one, and can change fast with the wavelength. The mean index rises by 1.1582 from 656 to 486 nm, for an Abbe number of -0.7, which doesn't count, since the crystal absorbs at or near those wavelengths.", "Sunlight (AM1.5G) offers 67.2 mA/cm² above the band gap of 0.38 eV, of which a film 500 nm thick on a mirror, with no reflection at its front, absorbs 66.6 by direct transitions. With only the radiative loss of a perfect absorber with that gap, the film's efficiency would be 8.4%.", "Without the coupling, by the same functional and shift, absorption would reach 1 per μm at 0.60 eV, which is 0.10 eV above its band gap of 0.50 eV; the spread between polarisations would be 1.92 eV; at 589 nm the absorption would be 12 per μm and the index 0.14; the film's efficiency would be 13.5%.", "Local fields, which are strong in a molecule or a molecular ion, would lower the index most along its bonds, and can halve the birefringence. The shift exceeds the unshifted direct gap with the coupling, so the strength of the absorption near the edge is uncertain. With the coupling the unshifted direct gap is under 0.15 eV. In this sum one k-point at so narrow a gap stands for its whole cell of the mesh, or is missed, so the absorption near the edge and the permittivity can be out several times over."], "on_the_method": {"known_error": "Our tests don't cover a spectrum that fails its checks."}}, "run_times": {"this_property": ["r²SCAN single point, 2 runs (10 atoms): 7 s (3×3×3 k-mesh) and 12 s (5×5×5 k-mesh) on 4 vCPUs (Intel Xeon).", "r²SCAN single point with band energies, 3 runs (10 atoms, 75 k-points): from 13 s (bands at 26 k-points) to 33 s (bands at 61 k-points) on 4 vCPUs (Intel Xeon), summing to 64 s.", "HSE06 single point with band energies, 2 runs (10 atoms, 75 k-points): 36 s (bands at 5 k-points) and 37 s (bands at 4 k-points) on 16 vCPUs (Intel Xeon).", "HSE06 single point (10 atoms, 75 k-points): 27 s on 16 vCPUs (Intel Xeon).", "r²SCAN+SOC single point with band energies (10 atoms, 75 k-points, with a search for the band edges over many further k-points): 37 s on 16 vCPUs (Intel Xeon).", "r²SCAN+SOC ground state and band symmetries (10 atoms, 4×4×4 k-mesh): 53 s on 16 vCPUs (Intel Xeon).", "r²SCAN+SOC single point with independent-particle optics (10 atoms, 5×5×5 k-mesh, 15×15×15 k-mesh for the optics, 210 bands): 9.8 min on 16 vCPUs (Intel Xeon).", "r²SCAN single point with independent-particle optics (10 atoms, 5×5×5 k-mesh, 15×15×15 k-mesh for the optics, 105 bands): 49 s on 16 vCPUs (Intel Xeon).", "r²SCAN single point with independent-particle optics (10 atoms, 5×5×5 k-mesh, 105 bands, k·p interpolation between the k-points): 70 s on 4 vCPUs (Intel Xeon).", "Together these used 3.9 vCPU-hours."]}}